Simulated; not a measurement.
{"formula": "Y2NiRh", "space_group": "Amm2", "property": "plasma frequency and Fermi velocity", "method": {"name": "r²SCAN", "program": "The DFT code and BoltzTraP2 26.3.1", "known_error": "In our tests on 28 metals, its plasma frequencies missed the measured ones by 13% in the median and were mostly too high, most of all in the magnets Fe and FeSn, at 1.7 and 2.6 times the measured."}, "notes": ["BoltzTraP2 interpolated the bands from 428 irreducible k-points. The sums over the Fermi surface are at 300 K, without spin–orbit coupling. The plasma frequency is Drude's, unscreened. All electrons are taken to have one mean free path λ, which isn't calculated. Correlations that make electrons heavier are left out."], "values": {"plasma_frequency_eV": 3.94, "rms_fermi_velocity_1e5_m_per_s": 4.82, "resistivity_times_mean_free_path_1e-16_ohm_m2": 15.9, "lowest_plasma_frequency_eV": 3.31, "highest_plasma_frequency_eV": 4.34, "resistivity_times_mean_free_path_along_best_axis_1e-16_ohm_m2": 13.6, "resistivity_times_mean_free_path_along_worst_axis_1e-16_ohm_m2": 22.0}, "structure": {"cell": {"a": 4.039, "b": 3.861, "c": 10.594}, "sites": [["Y", "2a", 0, 0, 0], ["Y", "2b", 0.5, 0, 0.2835], ["Ni", "2a", 0, 0, 0.7183], ["Rh", "2b", 0.5, 0, 0.5673]], "relaxed_in": "r²SCAN", "starting_structure": "a calculated one from the Alexandria database"}, "ground_state": {"method": "r²SCAN", "program": "dft", "energy_above_hull_meV_per_atom": 14, "magnetic_order": "none"}, "notes_on_the_results": {"notes": ["The plasma frequency is 4.34 eV along a, 4.10 along b and 3.31 along c, with a root mean square of 3.94. On their own k-mesh, these sums have 0.53 states per eV and atom at the Fermi level.", "The resistivity times λ is 13.6 × 10⁻¹⁶ Ω m² along a, 14.4 along b and 22.0 along c, with a harmonic mean of 15.9."]}, "run_times": {"this_property": ["r²SCAN single point with band energies, 3 runs (4 atoms, 560 k-points): from 19 s (bands at 156 k-points) to 25 s (bands at 428 k-points) on 4 vCPUs (AMD EPYC), summing to 66 s.", "BoltzTraP2, band interpolation and Boltzmann transport, 2 runs (4 atoms, 2 bands): 3 s (156 irreducible k-points) and 3 s (428 irreducible k-points) on 4 vCPUs (AMD EPYC).", "Together these used 4.8 vCPU-minutes."]}}